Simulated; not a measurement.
{"material": "amorphous Y₂O₃", "defect": "holes trapped by the film itself, singly and as a closed-shell pair", "method": "These results are calculated by density functional theory, in the hybrid HSE06 unless a key names another functional. The film is modelled by 6 periodic cells, with no surface, which were chosen from 12 for a low energy and a wide gap. First the learned potential PET-MAD-S 1.6 quenched them from the melt at about 600 K/ps, with springs to keep hot anions from pairing. r²SCAN then aged each by keeping whichever of over 100 local disturbances lowered it, and r²SCAN+rVV10 relaxed it to zero stress. Plain r²SCAN then relaxed its atoms once more. Each site is one cell, with the deepest trap that was found in it at each charge. A pair can lie elsewhere than a single carrier, or switch several bonds, so U needn't be one trap's. Our plane-wave PAW DFT code relaxed each charge at fixed volume and spin, first in r²SCAN (500 eV) from distorted starts and from the neighbouring charges' structures, and then in HSE06 (450 eV) from the best of those, at the k-point (¼, ¼, ¼), with Γ too for the band edges. Spin–orbit coupling and zero-point motion are left out. Charged cells have Kumagai and Oba's correction, and vertical levels that of Gake et al., both in our own code, with the film's dielectric constants from perturbation theory in r²SCAN, at Γ in one to three of its cells.", "known_error": "In our tests, mostly on vacancies, H and main-group guests in oxides and nitrides, a site's thermodynamic level in HSE06 moved by 0.05 eV in VASP at the same structures (root mean square), by 0.2 in a cell four times as large, and by 0.2 with 60% more starts, which moved a mean of six sites by 0.1. Most hardly moved, and a few by 1 eV or more. Those starts moved HSE06's vertical levels by 0.4 eV, and formation energies in both HSE06 and r²SCAN by 0.2, apart from two sites in Si₃N₄. Where we compared them, HSE06's gaps of such cells lay from about 1.5 eV under measured ones (SiO₂ and AlN) to about 1 over (Nb₂O₅), so whether a level near an edge is in a real film's gap isn't settled.", "check_against_measurements": "In HSE06, eleven vertical levels in amorphous oxides were 0.9 eV from measured absorption, photoemission and detrapping energies (root mean square), which misses our bar of 0.6, though an absorption also has the attraction that these leave out. The error in a change was 1.2 eV, against 2.1 for predicting none. HSE06's thermodynamic levels in two silicate glasses failed against redox potentials in melts: under 80% of pairs were in order, and changes were worse than predicting none. A melt compensates each charge and these cells don't, and the errors follow the defect's charge, by about 1 eV for each unit.", "definitions": "A level is the Fermi level at which two relaxed charges are equal in energy, whatever barrier lies between them. A vertical level keeps the atoms of its first charge, and has no attraction between electron and hole. Each method's edges are its own highest filled and lowest empty levels of the same cell with nothing added. They can be tail states, and they and the film's own traps can lie on the miscoordinated atoms that a fast quench leaves. U is the level at which a charge gains an electron less that at which it loses one. A carrier counts as spread if under about half of it lies in a sphere of 15 atoms' volume. So small a cell can't hold a shallow, hydrogen-like state. A state with no unpaired electron is spin-restricted. Each method has its own state of each charge, which is the lowest that it found, except that one with a spread carrier has to be 0.7 eV lower to count. Charges that weren't tried can be lower, as the film itself can trap further carriers. A bond is any contact within 0.45 Å of the covalent radii's sum that no third atom bridges at over 80°. An atom's spin or share is that in its Voronoi cell.", "charges_tried": ["+2", "+1", "0"], "site": "3 of 6", "the_host_cells_atoms_by_number_of_bonds_in_r2scan": {"O": {"3": 8, "4": 50, "5": 5}, "Y": {"5": 8, "6": 29, "7": 5}}, "structure_before_relaxing_made_from_the_r2scan_host": {"lattice_angstrom": [[11.461, 0.265, 0.094], [0.265, 11.883, 0.125], [0.094, 0.125, 11.383]], "positions_angstrom": {"O1": [6.71, 1.31, 3.44], "O2": [4.58, 6.41, 10.09], "O3": [4.72, 5.18, 1.33], "O4": [3.62, 2.58, 8.12], "O5": [1.41, 2.02, 0.9], "O6": [9.84, 6.15, 3.15], "O7": [6.94, 0.76, 10.71], "O8": [3.59, 11.79, 5.67], "O9": [6.37, 10.37, 5.08], "O10": [2.15, 11.18, 8.25], "O11": [0.48, 10.54, 5.51], "O12": [2.15, 4.86, 11.24], "O13": [4.15, 1.92, 2.2], "O14": [1.6, 4.61, 2.91], "O15": [4.21, 11.12, 2.87], "O16": [2.88, 2.6, 5.21], "O17": [5.67, 2.54, 5.7], "O18": [8.7, 9.06, 3.64], "O19": [7.42, 6.36, 9.62], "O20": [11.04, 9.71, 8.73], "O21": [11.28, 8.02, 6.42], "O22": [7.31, 3.06, 0.83], "O23": [10.63, 5.05, 0.71], "O24": [3.86, 7.91, 2.62], "O25": [1.41, 9.98, 10.68], "O26": [9.98, 2.4, 0.68], "O27": [8.78, 3.75, 6.61], "O28": [8.49, 0.6, 5.7], "O29": [8.32, 6.71, 6.5], "O30": [1.1, 4.23, 8.65], "O31": [-0.27, 1.74, 9.38], "O32": [0.36, 8.18, 3.08], "O33": [2.91, 9.12, 5.62], "O34": [4.68, 5.31, 4.42], "O35": [1.42, 7.47, 0.61], "O36": [7.16, 11.08, 1.8], "O37": [1.02, 0.93, 3.74], "O38": [6.87, 3.22, 9.31], "O39": [7.2, 8.75, 0.53], "O40": [5.21, 5.1, 7.82], "O41": [10.17, 2.69, 3.69], "O42": [10.24, 11.42, 3.48], "O43": [10.7, 6.84, 9.01], "O44": [4.76, 9.11, 8.6], "O45": [5.89, 11.78, 7.91], "O46": [9.0, 0.25, 9.08], "O47": [8.81, 9.64, 6.3], "O48": [10.35, 11.24, 0.39], "O49": [10.15, 7.96, 0.41], "O50": [6.57, 7.58, 3.22], "O51": [7.8, 4.4, 3.88], "O52": [0.31, 1.78, 6.39], "O53": [4.58, 9.03, 11.45], "O54": [4.51, 3.21, 10.85], "O55": [9.44, 4.22, 9.52], "O56": [1.48, 11.01, 1.97], "O57": [2.05, 7.65, 8.48], "O58": [11.37, 4.82, 5.98], "O59": [4.24, 12.1, 10.81], "O60": [2.87, 5.96, 6.44], "O61": [7.75, 5.72, 1.06], "O62": [5.25, 7.91, 6.1], "O63": [7.92, 9.5, 9.15], "Y64": [11.04, 1.03, 2.0], "Y65": [9.46, 8.31, 7.87], "Y66": [5.46, 9.4, 2.04], "Y67": [8.03, 11.24, 3.84], "Y68": [7.23, 8.31, 5.23], "Y69": [8.01, 11.31, 7.62], "Y70": [7.66, 2.53, 5.04], "Y71": [4.81, 10.2, 6.58], "Y72": [10.77, 3.45, 7.81], "Y73": [10.59, 9.27, 4.7], "Y74": [9.08, 3.98, 2.0], "Y75": [9.42, 5.37, 5.15], "Y76": [1.3, 9.39, 7.14], "Y77": [3.5, 6.97, 0.63], "Y78": [10.61, 0.78, 5.13], "Y79": [6.14, 5.49, 2.93], "Y80": [0.55, 7.94, 10.06], "Y81": [7.42, 4.87, 7.98], "Y82": [0.34, 3.37, 10.84], "Y83": [11.73, 9.68, 1.36], "Y84": [3.05, 3.69, 1.46], "Y85": [4.22, 4.07, 6.13], "Y86": [2.85, 0.4, 1.17], "Y87": [11.43, 11.69, 9.73], "Y88": [4.18, 7.09, 7.9], "Y89": [8.35, 10.78, 11.15], "Y90": [3.31, 4.37, 9.44], "Y91": [0.86, 6.01, 7.26], "Y92": [8.53, 7.68, 1.98], "Y93": [6.23, 4.71, 11.03], "Y94": [2.33, 1.22, 7.0], "Y95": [0.31, 6.13, 2.0], "Y96": [6.3, 8.26, 10.08], "Y97": [3.45, 10.3, 9.93], "Y98": [6.14, 1.29, 1.32], "Y99": [5.28, 1.55, 9.31], "Y100": [0.92, 3.1, 4.39], "Y101": [3.65, 7.23, 4.65], "Y102": [4.55, 1.22, 4.29], "Y103": [9.39, 6.13, 10.63], "Y104": [8.68, 2.21, 10.31], "Y105": [2.3, 10.75, 4.1]}}, "gap_in_hse06_ev": 5.29, "gap_in_r2scan_ev": 4.3, "levels": [{"charges": "+2/+1", "above_valence_edge_in_hse06_ev": 1.71, "below_conduction_edge_in_hse06_ev": 3.58, "above_valence_edge_in_r2scan_ev": 0.68}, {"charges": "+1/0", "above_valence_edge_in_hse06_ev": 0.95, "below_conduction_edge_in_hse06_ev": 4.34, "above_valence_edge_in_r2scan_ev": 0.3}, {"charges": "+2/0", "above_valence_edge_in_hse06_ev": 1.33, "below_conduction_edge_in_hse06_ev": 3.96, "above_valence_edge_in_r2scan_ev": 0.49}], "vertical_levels": [{"from_charge": "+1", "to_charge": "0", "above_valence_edge_in_hse06_ev": 3.12, "below_conduction_edge_in_hse06_ev": 2.17}], "u_by_charge_in_hse06_ev": {"+1": -0.76}, "states_in_hse06": [{"charge": "+2", "unpaired_electrons": 0, "carriers": "bound", "lowest_of_the_charges_tried_at_fermi_levels": "below 1.33 eV", "correction_included_in_hse06_ev": 0.33, "new_bonds_between_anions": ["O37–O41 at 1.47 Å"], "trapped_pairs": [{"what": "two holes, in a new bond", "mainly_on": [{"atom": "O37", "bonds": "O at 1.47, Y at 2.21, Y at 2.28, Y at 2.28 Å"}, {"atom": "O41", "bonds": "O at 1.47, Y at 2.53, Y at 2.93, Y at 2.94 Å"}]}], "unpaired_electrons_tried_in_either_method": [0], "starts": {"HSE06": 2, "r²SCAN": 17}, "largest_force_ev_per_angstrom": 0.011, "relaxed_positions_of_atoms_that_moved_over_0.15_angstrom": {"O3": [4.59, 5.3, 1.4], "O5": [1.24, 1.86, 0.79], "O7": [6.97, 0.89, 10.79], "O8": [3.53, 11.62, 5.6], "O11": [0.6, 10.51, 5.34], "O12": [2.04, 4.69, 11.18], "O17": [5.61, 2.36, 5.8], "O22": [6.9, 3.39, 1.31], "O24": [3.68, 8.29, 2.86], "O26": [9.67, 2.38, 0.67], "O33": [3.0, 8.89, 5.75], "O34": [4.82, 5.14, 4.46], "O37": [-0.06, 1.87, 3.44], "O41": [10.17, 2.87, 3.86], "O42": [10.16, 11.55, 3.46], "O50": [6.49, 7.44, 3.22], "O51": [7.89, 4.3, 3.93], "O56": [1.41, 11.07, 2.18], "O62": [5.37, 7.83, 6.19], "Y64": [10.85, 0.89, 1.7], "Y77": [3.55, 7.12, 0.73], "Y79": [6.19, 5.25, 2.88], "Y100": [1.04, 3.43, 4.55], "Y101": [3.9, 7.08, 4.7], "Y104": [8.71, 2.2, 10.13], "Y105": [2.56, 10.08, 3.9]}}, {"charge": "+1", "unpaired_electrons": 1, "carriers": "bound", "correction_included_in_hse06_ev": 0.06, "atoms_with_most_spin": [{"atom": "O37", "spin": 0.53, "bonds": "Y at 2.19, Y at 2.22, Y at 2.23 Å"}, {"atom": "O41", "spin": 0.46, "bonds": "Y at 2.46, Y at 2.48, Y at 2.48, Y at 2.67, Y at 2.98 Å"}], "other_minima": [{"uncorrected_energy_over_this_in_hse06_ev": 0.1, "unpaired_electrons": 1}, {"uncorrected_energy_over_this_in_hse06_ev": 0.22, "unpaired_electrons": 1}], "unpaired_electrons_tried_in_either_method": [1], "starts": {"HSE06": 6, "r²SCAN": 9}, "largest_force_ev_per_angstrom": 0.033, "relaxed_positions_of_atoms_that_moved_over_0.15_angstrom": {"O2": [4.57, 6.52, 10.19], "O3": [4.58, 5.31, 1.39], "O5": [1.26, 1.9, 0.75], "O7": [6.97, 0.89, 10.8], "O8": [3.57, 11.65, 5.61], "O9": [6.3, 10.25, 4.96], "O11": [0.64, 10.5, 5.34], "O12": [2.04, 4.71, 11.15], "O22": [6.91, 3.38, 1.29], "O24": [3.67, 8.34, 2.88], "O26": [9.71, 2.38, 0.67], "O33": [3.02, 8.94, 5.76], "O34": [4.79, 5.17, 4.45], "O37": [0.64, 1.31, 3.53], "O50": [6.46, 7.44, 3.22], "O62": [5.38, 7.84, 6.22], "Y64": [10.91, 0.98, 1.85], "Y66": [5.56, 9.5, 2.11], "Y77": [3.55, 7.15, 0.74], "Y79": [6.18, 5.25, 2.87], "Y100": [0.96, 3.27, 4.44], "Y101": [3.91, 7.13, 4.71], "Y104": [8.72, 2.2, 10.16], "Y105": [2.58, 10.18, 3.93]}}, {"charge": "0", "unpaired_electrons": 0, "lowest_of_the_charges_tried_at_fermi_levels": "above 1.33 eV", "unpaired_electrons_tried_in_either_method": [0], "starts": {"HSE06": 2, "r²SCAN": 4}, "largest_force_ev_per_angstrom": 0.005}]}